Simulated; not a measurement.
{"formula": "C6H4ClN3O5", "space_group": "P2_1/c", "property": "orbital make-up of the electronic states", "method": {"name": "r²SCAN+rVV10, with Löwdin's projections of the states", "program": "our DFT code", "known_error": "In our tests on 61 crystals, our DFT code and VASP agreed within 0.05 eV on a centre and 1 point on a share nine times in ten, but another choice of orbitals often changes a share by 10 to 60% of itself, and typically moves a centre by 0.1 eV, or by 0.3 for an early metal's d and 0.7 for a metal's p."}, "notes": ["Our DFT code projects the states on free atoms' orbitals, made orthogonal by Löwdin's method, and our own script averages over energy, so counts and shares are approximate.", "A shell's centre is the mean energy of the middle 80% of its filled states, over all its element's atoms, and its marks are the means around their 10% and 90% points. Its count includes its share of the bonds, so a formally empty shell has one too.", "What a shell has below the lowest energy that is counted, as in the 2s bands of N, O and F, is left out, so its count can be short.", "Energies are from the valence-band top, and states are counted down to −12 eV. A shell may have gaps between its marks, so its centre is a mean and needn't be a level. Weight in a distant band can pull a mark far out, and the centre too.", "The shares of the highest filled and the lowest empty state are means over any states that are degenerate with them. Those within 0.3 eV can differ, since a flatter band nearby can outweigh that state.", "The rest of the states lies in shells that aren't named, such as most elements' outer s, or in no orbital, as between the atoms.", "The remaining notes are on the crystal's structure and ground state.", "In a crystal of molecules, the gap in r²SCAN+rVV10 was typically 35 to 45% narrower than by G₀W₀ in our tests."], "values": {"filled_shells": {"C 2p": {"electrons_per_atom": 2.5, "centre_eV": -5.18, "lower_mark_eV": -9.8, "upper_mark_eV": -0.9}, "H 1s": {"electrons_per_atom": 0.7, "centre_eV": -5.08, "lower_mark_eV": -10.0, "upper_mark_eV": -2.3}, "O 2p": {"electrons_per_atom": 4.3, "centre_eV": -3.54, "lower_mark_eV": -8.0, "upper_mark_eV": -0.9}, "N 2p": {"electrons_per_atom": 2.4, "centre_eV": -6.13, "lower_mark_eV": -9.2, "upper_mark_eV": -1.6}, "Cl 3p": {"electrons_per_atom": 5.0, "centre_eV": -2.95, "lower_mark_eV": -6.4, "upper_mark_eV": -0.8}}, "shares_within_0.3_eV_of_the_valence_band_top_percent": {"C 2p": 48, "O 2p": 44, "H 1s": 3, "Cl 3p": 2, "N 2p": 1, "the rest": 2}, "shares_within_0.3_eV_of_the_conduction_band_bottom_percent": {"O 2p": 47, "N 2p": 34, "C 2p": 14, "Cl 3p": 1, "the rest": 3}, "shares_of_the_highest_filled_state_percent": {"C 2p": 50, "O 2p": 41, "Cl 3p": 4, "H 1s": 3, "N 2p": 1, "the rest": 2}, "shares_of_the_lowest_empty_state_percent": {"O 2p": 43, "N 2p": 26, "C 2p": 25, "Cl 3p": 2, "H 1s": 1, "the rest": 3}}, "structure": {"cell": {"a": 6.51, "b": 10.924, "c": 12.767, "beta": 111.92}, "sites": [["C", "4e", 0.0245, 0.054, 0.1479], ["C", "4e", 0.1123, 0.145, 0.1017], ["C", "4e", 0.1625, 0.502, 0.7482], ["C", "4e", 0.3093, 0.1701, 0.5196], ["C", "4e", 0.3317, 0.1819, 0.1583], ["C", "4e", 0.4485, 0.1206, 0.2602], ["H", "4e", 0.0067, 0.1903, 0.0252], ["H", "4e", 0.1668, 0.1244, 0.5272], ["H", "4e", 0.2564, 0.2357, 0.4501], ["H", "4e", 0.4226, 0.1032, 0.509], ["O", "4e", 0.0511, 0.172, 0.7611], ["O", "4e", 0.1756, 0.6131, 0.904], ["O", "4e", 0.18, 0.5792, 0.1434], ["O", "4e", 0.2951, 0.7339, 0.6438], ["O", "4e", 0.4343, 0.2324, 0.6239], ["N", "4e", 0.0899, 0.6031, 0.8015], ["N", "4e", 0.3692, 0.032, 0.3021], ["N", "4e", 0.3229, 0.658, 0.1704], ["Cl", "4e", 0.2542, 0.525, 0.4151]], "relaxed_in": "r²SCAN+rVV10", "starting_structure": "a measured one from the Crystallography Open Database"}, "ground_state": {"method": "r²SCAN+rVV10", "program": "our DFT code", "energy_above_hull_meV_per_atom": 621, "magnetic_order": "none"}, "notes_on_the_results": {"notes": ["The remaining notes are on the crystal's structure and ground state.", "Its volume ends 8% smaller and its cell's c ends 7% shorter than in the measured structure from which it began. The calculation leaves out thermal and zero-point expansion."]}, "run_times": {"this_property": ["Our DFT code, r²SCAN+rVV10 single point with density of states (76 atoms, 36 k-points, 225-point k-mesh for the density of states): 6.6 min on 16 vCPUs (Intel Xeon)."]}}